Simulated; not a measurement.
{"formula": "LaF3", "space_group": "P-3c1", "property": "barrier to an ion's migration", "of": {"ion": "La", "charge": 3, "mechanism": "vacancy", "path": "the easiest"}, "method": {"name": "r²SCAN in a supercell, on paths from nudged elastic bands in the learned potential PET-MAD", "program": "The DFT code, with UPET 0.3.1 and ASE 3.30 for the paths", "known_error": ""}, "notes": ["The barrier is the least energy, above the lowest form of one isolated vacancy, at which the hops that were found join into an endless path. The energy to make the vacancy, its binding to other defects, and zero-point motion are left out.", "The supercell has 72 atoms and repeats every 10.3 Å, with the crystal's lattice held. The vacancy is made by removing La³⁺, against a uniform background charge, so no polaron goes with it. A real vacancy may take a lower charge than that.", "The potential's own figures and the size corrections come from structures that the learned potential PET-MAD relaxed and DFT didn't. The potential was trained on r²SCAN, and has no notion of charge.", "Each energy has its own size correction, for the strain between the defect and its periodic copies, which the potential finds in a cell of 288 atoms. By a sum over point charges, the charge's interaction with its copies makes the barrier too high by about 2.5 eV divided by the static permittivity, which wasn't calculated.", "The limiting hop is that of DFT's path, and needn't be the one that sets the potential's own barrier.", "The search follows a limited number of forms and hops, and can miss a lower path.", "Fixed settings of the search for hops, unless a run says otherwise: BFGS relaxes the defect's forms to 0.015 eV/Å or for 150 steps, whichever comes first. Each hop is first relaxed halfway along, in up to 5 of the roomiest ways past the atoms in between. Only hops that may bear on a barrier, and a few more, get a band, by one of those ways. Another way gets one only if its middle lies below that band's top, so a lower way can be missed. A band starts with 5 to 9 images between its ends, and has springs of 1 eV/Å² and the improved tangent. FIRE moves it to 0.3 eV/Å or for 25 steps, and then, with its top image climbing and looser limits for the others, to 0.04 eV/Å or for 80 steps. A band that passes a resting place is split there. A top image that hasn't settled is then moved on its own, by BFGS. A hop is given up if its ends relax to other places, if over 0.12 eV/Å is left on its top image, or if an atom jumps over 2.2 Å between images. In a larger cell BFGS relaxes each form and saddle to 0.01 eV/Å or for 110 steps, with a saddle kept from moving along its unstable mode, or along its band if none is found. It counts as lost there if its fastest atom's distance to one of its 4 nearest neighbours changes by over 0.3 Å. Any band still running 120 minutes into the search is stopped, and so is any relaxation at 180 minutes.", "Fixed settings of the denser bands in PET-MAD: up to 12 hops that still have no saddle, and may decide the easiest path or the barrier that was asked for, get such bands from two starts, and keep the lower. Those have 7 to 35 images between their ends, whatever number the run has set, and springs of 5 eV/Å². FIRE moves them whole for up to 250 steps, and only then do their top images climb, by BFGS. They are given up 220 minutes into the search, and in this potential the search's other two limits on time are 180 minutes longer than usual.", "Fixed settings of DFT's correction of a hop: it takes up to 10 quasi-Newton steps, which start from the potential's force constants and move no atom over 0.2 Å. They end once the next is predicted to change the energy by under 0.02 eV, or 0.06 after the last that is allowed, and that change is added. A saddle whose first forces reach 0.15 eV/Å (rms) is also tested by a step off it, if any step is left.", "The remaining notes are on the crystal's structure and ground state.", "The gap of a halide in r²SCAN is typically 25 to 35% too narrow, by our tests."], "caution": "Some of these results are doubtful; see the notes after them.", "structure": {"cell": {"a": 7.184, "c": 7.35}, "sites": [["La", "6f", 0.3419, 0, 0.25], ["F", "2a", 0, 0, 0.25], ["F", "4d", "1/3", "2/3", 0.1828], ["F", "12g", 0.0562, 0.3678, 0.9187]], "relaxed_in": "r²SCAN", "starting_structure": "a measured one from the Crystallography Open Database"}, "values": {"barrier_eV": 2.2, "path_crosses_the_crystal": "along c", "hops_calculated_in_DFT": [{"between": "two La sites", "length_Å": 4.32, "direction": "in the ac plane", "saddle_above_the_lowest_form_eV": 2.2}, {"between": "two La sites", "length_Å": 4.42, "saddle_above_the_lowest_form_eV": 2.23}], "neighbours_of_the_moving_ion": {"at_the_limiting_saddle": "6 F at 2.25 to 2.44 Å", "nearest_other_atom_there": "F at 3.02 Å", "nearest_F_when_it_is_on_its_lattice_site": "9 at 2.42 to 2.63 Å"}, "size_correction_in_the_barrier_eV": -0.06, "by_the_learned_potential_alone": {"barrier_eV": 2.0, "energies_along_the_limiting_hop_without_size_correction_eV": [0.05, 0.22, 1.08, 1.71, 2.08, 1.72, 1.08, 0.22, 0.04], "limiting_hop_bows_by_Å": 0.1}}, "ground_state": {"method": "r²SCAN", "program": "dft", "energy_above_hull_meV_per_atom": 0, "magnetic_order": "none"}, "notes_on_the_results": {"notes": ["The path that was followed crosses the crystal along c. With other hops, which only the potential followed here and puts no higher than the limiting one, a path crosses the crystal in all three directions.", "On the potential's vacancy and saddle, r²SCAN found forces of 0.11 eV/Å (rms). Relaxing them in r²SCAN moved atoms by up to 0.16 Å. That took 1 step for the vacancy and 1 step for the saddle.", "Of 6 candidate hops, the potential has a finished band for 3. The search dropped 2 of the 6 beforehand, for lying over about 5 eV halfway or for sliding to another resting place. With no correction for the cell's size, it has the limiting hop's top at 2.08 eV. The lowest hop that this calculation left to the potential is one of 4.25 Å along ⟨1 −1 0⟩, with its top at 2.96 eV. Those with no finished band include one of 4.10 Å along ⟨1 −1 0⟩, whose roughly relaxed middle lies at 2.79 eV.", "No barrier is given for all three directions, since one candidate hop's saddle wasn't reached or wasn't sought, and the learned potential's rough energy halfway along it, 2.79 eV in this supercell, leaves open that this hop gives a lower path, once 1.07 eV is allowed for that energy's error.", "In the supercell the potential has 1.95 eV for the saddle that limits its own easiest path, and on the same structures, with no atom moved, a second potential, PET-OMat, has 1.88 eV."]}, "run_times": {"this_property": ["The learned potential PET-MAD, relaxations and nudged elastic bands for a vacancy's hops, then single points of the smaller cell in PET-OMat (71 atoms, at least 3 paths, minima and saddles relaxed again with 287 atoms): 79 min on 16 vCPUs (AMD EPYC).", "The learned potential PET-MAD, finite-difference Hessian to precondition DFT's steps, 3 runs (71 atoms): 48 to 73 s each on 4 vCPUs (AMD EPYC), summing to 2.9 min.", "r²SCAN single point, 6 runs (71 atoms, 1 k-point, charged cell): 13 to 31 s each on 4 vCPUs, summing to 1.9 min.", "Together these used 21 vCPU-hours."]}}